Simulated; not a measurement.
{"formula": "Mg5ZnIn2", "space_group": "I4/mmm", "property": "orbital make-up of the electronic states", "method": {"name": "r²SCAN, with Löwdin's projections of the states", "program": "our DFT code", "known_error": "In our tests on 61 crystals, our DFT code and VASP agreed within 0.05 eV on a centre and 1 point on a share nine times in ten, but another choice of orbitals often changes a share by 10 to 60% of itself, and typically moves a centre by 0.1 eV, or by 0.3 for an early metal's d and 0.7 for a metal's p."}, "notes": ["Our DFT code projects the states on free atoms' orbitals, made orthogonal by Löwdin's method, and our own script averages over energy, so counts and shares are approximate.", "A shell's centre is the mean energy of the middle 80% of its filled states, over all its element's atoms, and its marks are the means around their 10% and 90% points. Its count includes its share of the bonds, so a formally empty shell has one too.", "In our tests against measurement (in arXiv:1505.05245 and arXiv:2007.11150), r²SCAN put the d states of Zn and Cd 1.6 to 3.2 eV too high.", "Energies are from the Fermi level, and states are counted down to −17 eV. A shell may have gaps between its marks, so its centre is a mean and needn't be a level. Weight in a distant band can pull a mark far out, and the centre too.", "Densities of states are of both spins, and are converged to about 5%, except beside narrow peaks and in dips. Those at the Fermi level are averaged over about 0.1 eV, so beside a steep edge they take in its tail.", "These states are calculated without spin–orbit coupling, which would split In 5p."], "caution": "Some of these results are doubtful; see the notes after them.", "structure": {"cell": {"a": 4.437, "c": 17.376}, "sites": [["Mg", "2a", 0, 0, 0], ["Mg", "8g", 0, 0.5, 0.1197], ["Zn", "2b", 0, 0, 0.5], ["In", "4e", 0, 0, 0.2486]], "relaxed_in": "r²SCAN", "starting_structure": "a calculated one from the Alexandria database"}, "values": {"filled_shells": {"Zn 3d": {"electrons_per_atom": 10.0, "centre_eV": -7.39, "lower_mark_eV": -7.4, "upper_mark_eV": -7.3}, "In 5s": {"electrons_per_atom": 1.4, "centre_eV": -5.5, "lower_mark_eV": -8.7, "upper_mark_eV": -1.5}, "In 5p": {"electrons_per_atom": 2.9, "centre_eV": -3.12, "lower_mark_eV": -6.9, "upper_mark_eV": -0.7}}, "states_at_the_fermi_level_per_eV_per_atom": 0.33, "mean_states_per_eV_per_atom_in_ranges_from_the_fermi_level": {"−1.5 to 0 eV": 0.36, "−0.3 to 0 eV": 0.35, "0 to 0.3 eV": 0.37, "0 to 1.5 eV": 0.38}, "shares_at_the_fermi_level_percent": {"In 5p": 26, "In 5s": 6, "the rest": 68}, "states_at_the_fermi_level_per_eV_per_atom_of_its_element": {"Zn 3d": 0.006, "In 5s": 0.084, "In 5p": 0.34}}, "ground_state": {"method": "r²SCAN", "program": "our DFT code", "energy_above_hull_meV_per_atom": 70, "magnetic_order": "none"}, "notes_on_the_results": {"notes": ["Within 1.5 eV of the Fermi level the density of states, per eV and atom and averaged over about 0.1 eV, is highest (0.40) at +0.30 eV. Within 1.5 eV of the Fermi level it is lowest (0.33) at the Fermi level.", "The rest of the states lies in shells that aren't named, such as most elements' outer s, or in no orbital, as between the atoms. At the Fermi level it is so large that the named shells are a poor description. Most metals' empty p shells aren't projected on, so their neighbours' counts and shares take in part of that weight."]}, "run_times": {"this_property": ["Our DFT code, r²SCAN single point with density of states (8 atoms, 8×8×8 k-mesh, 15×15×15 k-mesh for the density of states): 13 s on 16 vCPUs (AMD EPYC)."]}}